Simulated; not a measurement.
{"formula": "La3YAg4", "space_group": "P4/mmm", "property": "electric field gradients and quadrupole couplings", "method": {"name": "r²SCAN", "program": "dft", "known_error": "In our tests on 74 crystals, 83 quadrupole couplings of various elements lay typically 10% from the measured ones, and within 25% four times in five, though small ones can be far off."}, "notes": ["The gradients are for atoms at rest. Vzz is the tensor's principal value of largest size. A coupling is the size of eQVzz/h, for the isotope's tabulated quadrupole moment Q (Stone, IAEA, INDC(NDS)-0833, 2021). A site's number counts its element's sites in the structure's order."], "caution": "Some of these results are doubtful; see the notes after them.", "structure": {"cell": {"a": 3.752, "c": 15.191}, "sites": [["La", "1a", 0, 0, 0], ["La", "2g", 0, 0, 0.2569], ["Y", "1b", 0, 0, 0.5], ["Ag", "2h", 0.5, 0.5, 0.1278], ["Ag", "2h", 0.5, 0.5, 0.3912]], "relaxed_in": "r²SCAN", "starting_structure": "a calculated one from the Alexandria database"}, "values": {"sites": {"La1": {"Vzz_1e21_V_per_m2": -2.55, "asymmetry": 0.0, "Vzz_axis": "along c", "isotope": "139La", "quadrupole_coupling_size_MHz": 12.7, "highest_NQR_line_MHz": 2.73}, "La2": {"Vzz_1e21_V_per_m2": -3.44, "asymmetry": 0.0, "Vzz_axis": "along c (towards a neighbouring Y)", "isotope": "139La", "quadrupole_coupling_size_MHz": 17.1, "highest_NQR_line_MHz": 3.67}, "Y": {"Vzz_1e21_V_per_m2": 3.2, "asymmetry": 0.0}, "Ag1": {"Vzz_1e21_V_per_m2": 0.03}, "Ag2": {"Vzz_1e21_V_per_m2": -0.53, "asymmetry": 0.0}}}, "ground_state": {"method": "r²SCAN", "program": "dft", "energy_above_hull_meV_per_atom": 10, "magnetic_order": "none"}, "notes_on_the_results": {"notes": ["At Y, Ag1 and Ag2, a coarser mesh of k-points may change the gradient by up to a quarter, or by 0.04 × 10²¹ V/m² where it is small.", "At Ag1 the asymmetry comes out as 0.00. Only Vzz is given as a value, and it shows only that the gradient is near zero, since in a metal so small a one may be mostly the k-mesh's noise."]}, "run_times": {"this_property": ["r²SCAN single point with electric field gradients (8 atoms, 1,936 k-points): 18 s on 16 vCPUs (AMD EPYC).", "r²SCAN single point with electric field gradients (8 atoms, 864 k-points): 29 s on 4 vCPUs (AMD EPYC).", "Together these used 6.7 vCPU-minutes."]}}